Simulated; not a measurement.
{"formula": "BaNi2Sn2O7", "space_group": "I4/mmm", "property": "band gap and magnetic moments under pressure", "method": {"name": "r²SCAN+U (U = 2.4 eV on Ni), from cells of slightly less and more volume with the shape and atoms relaxed, at 0 K", "program": "dft", "known_error": "In our tests of r²SCAN on nine mostly stiff crystals without moments, the gap's dE/d ln V was on average 1.0 eV from the measured one and its dE/dP 7 meV per GPa, though a soft crystal's error per GPa can be many times that, and those tests say nothing of a magnet's slopes."}, "notes": ["The slopes leave out spin–orbit coupling, which can change them.", "The remaining notes are on the crystal's structure and ground state.", "In our tests on oxides of divalent Mn or Ni, the gap in r²SCAN with a U was mostly too narrow, by up to 1.8 eV.", "r²SCAN+U can choose the wrong magnetic order, or give one to a crystal that really has none."], "structure": {"cell": {"a": 4.152, "c": 16.966}, "sites": [["Ba", "2a", 0, 0, 0], ["Ni", "4d", 0, 0.5, 0.25], ["Sn", "4e", 0, 0, 0.3809], ["O", "2b", 0, 0, 0.5], ["O", "4e", 0, 0, 0.2607], ["O", "8g", 0, 0.5, 0.1235]], "relaxed_in": "r²SCAN+U (U = 2.4 eV on Ni)", "starting_structure": "a calculated one from the Alexandria database"}, "values": {"gap_slope_with_pressure_meV_per_GPa": 57.4, "gap_slope_with_log_volume_eV": -9.5, "least_direct_gap_slope_with_log_volume_eV": -9.5, "log_moment_slope_with_log_volume": 0.08, "hydrostatic_bulk_modulus_GPa": 165}, "ground_state": {"method": "r²SCAN+U", "program": "dft", "energy_above_hull_meV_per_atom": 49, "band_gap_eV": 2.06, "band_gap_with_spin_orbit_eV": 2.06, "magnetic_order": "antiferromagnetic"}, "notes_on_the_results": {"notes": ["With 2% less and more volume (steps of 0.02 in ln V), and the shape and atoms relaxed, in the same magnetic order, the pressure changes by +3.45 and −3.16 GPa, which is a bulk modulus of 165 GPa. Each 1% of volume changes a by 0.31% and c by 0.38%.", "The r²SCAN+U gap changes by +191 meV when squeezed and by −188 meV when stretched, so dE/d ln V is −9.50 eV and dE/dP is 57.4 meV per GPa.", "The gap stays direct, so the least direct gap has nearly the same slope.", "The integral of the spin density's size, which is 0.32 μB per atom, changes by −0.17% when squeezed and by +0.16% when stretched, so d ln m/d ln V is 0.08."]}, "run_times": {"this_property": ["r²SCAN+U relaxation in a fixed cell, 6 runs (24 atoms, 160 k-points, spin-polarised): from 25 s (2 steps) to 2.5 min (4 steps) on 16 vCPUs (AMD EPYC), summing to 5.1 min.", "r²SCAN+U single point with band energies, 3 runs (24 atoms, 160 k-points, bands at 52 k-points, spin-polarised): 24 to 27 s each on 16 vCPUs (AMD EPYC), summing to 77 s.", "Together these used 1.7 vCPU-hours."]}}